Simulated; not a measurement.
{"formula": "MnGa2F6", "space_group": "C2/c", "property": "refractive index and optical absorption", "method": {"name": "r²SCAN+U by independent particles, moved to HSE06's gap, without excitons, local fields, phonons or spin–orbit coupling", "program": "dft", "known_error": "We have no test on magnets, and in our tests on 54 other crystals with direct gaps over 1.2 eV, it missed the refractive index measured below the gap by 3% on average."}, "notes": ["In a magnet one shift for all transitions is crude, and those within an ion's own shell, which colour many such crystals, are missing.", "The onsets share the error of HSE06's gap. We have no test on such salts of divalent manganese, and in our tests on ten ionic halides without moments, to which it gave 4 to 6 eV, HSE06 was 1.1 to 2.6 eV narrower than the measured band gap.", "The remaining notes are on the crystal's structure and ground state.", "In our tests on five chlorides and bromides, the gap in r²SCAN with a U was up to 1.5 eV too narrow. We have tested no fluoride, whose gap may be several eV too narrow.", "r²SCAN+U can choose the wrong magnetic order, or give one to a crystal that really has none."], "structure": {"cell": {"a": 10.929, "b": 7.982, "c": 6.862, "beta": 116.13}, "sites": [["Mn", "4e", 0, 0.2355, 0.25], ["Ga", "8f", 0.2125, 0.1708, 0.8358], ["F", "8f", 0.0713, 0.2527, 0.5903], ["F", "8f", 0.1428, 0.0415, 0.3032], ["F", "8f", 0.1608, 0.3851, 0.2614]], "relaxed_in": "r²SCAN+U (U = 1.7 eV on Mn)", "starting_structure": "a calculated one from the Alexandria database"}, "values": {"refractive_index_at_long_wavelengths": 1.53, "electronic_permittivity": 2.35, "refractive_index_at_589_nm": 1.55, "refractive_index_at_589_nm_by_polarisation": {"along a": 1.53, "along b": 1.55, "perpendicular to the ab plane": 1.58}, "birefringence_at_long_wavelengths": 0.036, "birefringence_at_589_nm": 0.042, "abbe_number": 42, "onset_of_direct_absorption_at_1_per_μm_eV": 5.5, "onset_above_band_gap_eV": 0.12, "onset_of_direct_absorption_at_10_per_μm_eV": 5.97, "direct_absorption_at_589_nm_per_μm": 0, "efficiency_of_an_ideal_solar_cell_0.5_μm_thick_by_direct_absorption_percent": 0.0}, "ground_state": {"method": "r²SCAN+U", "program": "dft", "energy_above_hull_meV_per_atom": 30, "magnetic_order": "antiferromagnetic"}, "notes_on_the_results": {"notes": ["Every transition is moved up by 1.07 eV, which makes the least direct gap 5.39 eV, as in HSE06. That is also its band gap, to within 0.02 eV.", "The transition across r²SCAN+U's least direct gap is weak: its Kane energy 2|p|²/m is 0.13 eV, as a mean over polarisations. Several states lie at each end, and the Kane energy is summed over those at one end. The first transition at that point whose mean Kane energy is 1 eV or more lies 0.73 eV higher.", "Some polarisation reaches 1 per μm at 5.43 eV, and at 5.75 eV all of them do, a spread of 0.32 eV. The first polarisation lies at 16° from c and the last at 6° from a, 85° apart.", "Up to 12 eV, the mean ε₂, smoothed, has peaks of 0.96 at 6.2 eV, 2.6 at 7.7 eV, 2.1 at 9.0 eV and 1.5 at 10.8 eV."]}, "run_times": {"this_property": ["HSE06 single point with band energies (36 atoms, 12 k-points, bands at 7 k-points, spin-polarised): 2.6 min on 16 vCPUs (Intel Xeon).", "r²SCAN+U single point with independent-particle optics, 2 runs (36 atoms, 72 k-points, spin-polarised): 94 s (1 k-point for the optics, 84 empty bands) and 48 min (133 empty bands) on 16 vCPUs (AMD EPYC).", "Together these used 14 vCPU-hours."]}}